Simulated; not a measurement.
{"formula": "Fe2Ni2Pd2Pt", "space_group": "C2/m", "property": "Bader charges", "method": {"name": "r²SCAN, with Bader's analysis of the density", "program": "our DFT code", "known_error": "In our tests on over 100 crystals, our DFT code's and VASP's mean charges of an element differed by 0.01 e in the median, and by about 0.3 e at most, in perchlorates, where our DFT code's match a calculation with all the electrons."}, "notes": ["A Bader charge is not an oxidation state: in a salt it's usually smaller, and in an alloy it also counts how the atoms share the space.", "Our own script averages the atoms' charges, and gives any maximum of the density on a bond between two like atoms of a non-metal or metalloid to those atoms.", "Electrons between the atoms, as in an electride, count as an atom's unless the density has a maximum there.", "The values leave out spin–orbit coupling.", "The remaining notes are on the crystal's structure and ground state.", "r²SCAN puts the magnetic metals Cr, Fe and Co too low in energy beside many of their compounds, so one that has been made can seem unstable, most of all where that element is among its competing phases.", "r²SCAN can give a metal moments that are too large, or that the real one lacks, and can choose the wrong order."], "values": {"mean_charges_e": {"Fe": 0.74, "Ni": 0.05, "Pd": -0.39, "Pt": -0.81}, "mean_basin_volumes_Å3": {"Fe": 10.2, "Ni": 11.3, "Pd": 15.3, "Pt": 18.1}}, "structure": {"cell": {"a": 8.225, "b": 3.81, "c": 5.947, "beta": 100.15}, "sites": [["Fe", "4i", 0.2904, 0, 0.8327], ["Ni", "4i", 0.1446, 0, 0.4357], ["Pd", "4i", 0.4189, 0, 0.283], ["Pt", "2a", 0, 0, 0]], "relaxed_in": "r²SCAN", "starting_structure": "a calculated one from the Alexandria database"}, "ground_state": {"method": "r²SCAN", "program": "our DFT code", "energy_above_hull_meV_per_atom": 79, "magnetic_order": "ferromagnetic"}, "run_times": {"this_property": ["Our DFT code, r²SCAN single point with Bader charges (7 atoms, 980 k-points, spin-polarised): 64 s on 16 vCPUs (AMD EPYC)."]}}